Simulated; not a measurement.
{"formula": "PtAuF6", "space_group": "P-1", "property": "electronic permittivity and Born charges", "method": {"name": "HSE06 perturbation theory, with the ions held, on the structure from r²SCAN, in its magnetic order", "program": "dft", "known_error": "In our tests of HSE06 on 15 magnetic insulators, beside four in which it gave no value or didn't finish, the electronic permittivity was typically 6% from the measured one, and no crystal's mean error was much over 10%, except in two compounds of Eu, whose values were 20 and 51% too high, but no tested crystal had a moment on a 4d or 5d metal."}, "notes": ["The indices and the reflectance, at normal incidence, hold well below the gap and above the vibrations, and the polarisability is by Clausius and Mossotti's relation. A single permittivity is a mean over directions, and the single index and the reflectance follow from the mean electronic permittivity. The principal indices are listed lowest first, and the birefringence is their spread.", "Tensors have x along a and y in the plane of a and b, and a Born tensor is that of the atom at its site's listed position, with a row for each direction of the field. An element's sites are numbered in the structure's order.", "The structure's stability wasn't tested in HSE06.", "The values leave out spin–orbit coupling.", "The remaining notes are on the crystal's structure and ground state.", "r²SCAN can choose the wrong magnetic order, or give one to a crystal that really has none."], "caution": "Some of these results are doubtful; see the notes after them.", "values": {"electronic_permittivity": 3.29, "refractive_index": 1.81, "principal_refractive_indices": [1.722, 1.807, 1.911], "birefringence": 0.189, "reflectance_below_the_gap": 0.084, "electronic_polarisability_Å3_per_formula_unit": 11.6, "electronic_permittivity_tensor": [[3.19, 0.18, 0.1], [0.18, 3.11, 0.11], [0.1, 0.11, 3.58]], "born_charges_e": [{"site": "Pt", "mean": 3.3, "tensor": [[3.32, -0.61, 0.04], [0.81, 3.03, 0.11], [0.05, -0.1, 3.55]]}, {"site": "Au1", "mean": 2.66, "tensor": [[1.87, 0.53, 0.29], [-0.07, 3.02, -0.02], [0.43, 0.05, 3.08]]}, {"site": "Au2", "mean": 2.65, "tensor": [[2.92, 0.61, -0.09], [0.04, 1.95, 0.27], [-0.22, 0.36, 3.09]]}, {"site": "F1", "mean": -1.03, "tensor": [[-1.24, -0.25, -0.88], [-0.36, -0.63, -0.48], [-0.88, -0.36, -1.21]]}, {"site": "F2", "mean": -0.91, "tensor": [[-0.61, -0.22, 0.22], [-0.36, -1.22, 0.64], [0.33, 0.6, -0.9]]}, {"site": "F3", "mean": -1.03, "tensor": [[-1.06, 0.48, 0.82], [0.42, -0.83, -0.53], [0.8, -0.59, -1.21]]}, {"site": "F4", "mean": -1.05, "tensor": [[-0.49, -0.29, 0.23], [-0.4, -1.48, 0.98], [0.32, 1.02, -1.2]]}, {"site": "F5", "mean": -1.03, "tensor": [[-1.46, -0.19, -0.97], [-0.42, -0.42, -0.35], [-1.06, -0.17, -1.22]]}, {"site": "F6", "mean": -0.9, "tensor": [[-0.86, 0.5, 0.45], [0.31, -0.93, -0.5], [0.34, -0.6, -0.91]]}]}, "structure": {"cell": {"a": 5.011, "b": 5.07, "c": 10.28, "alpha": 79.25, "beta": 79.75, "gamma": 61.1}, "sites": [["Pt", "2i", 0.163, 0.3064, 0.2494], ["Au", "1a", 0, 0, 0], ["Au", "1h", 0.5, 0.5, 0.5], ["F", "2i", 0.1183, 0.6509, 0.8711], ["F", "2i", 0.105, 0.9856, 0.358], ["F", "2i", 0.1724, 0.4081, 0.6345], ["F", "2i", 0.2374, 0.6353, 0.1404], ["F", "2i", 0.4581, 0.2441, 0.3679], ["F", "2i", 0.5139, 0.9655, 0.8637]], "relaxed_in": "r²SCAN", "starting_structure": "a guess, made by putting other elements into another crystal's structure, and relaxing or resizing it with learned potentials"}, "ground_state": {"method": "r²SCAN", "program": "dft", "energy_above_hull_meV_per_atom": 0, "magnetic_order": "ferromagnetic", "kind_of_order_is_decided_in_this_method": false}, "notes_on_the_results": {"notes": ["Where the gap without exact exchange is narrow or closed, as it is here, HSE06's electronic permittivity can be far off.", "The remaining notes are on the crystal's structure and ground state.", "The magnetic order is undecided, since the lowest states are too close to rank with confidence.", "The gap depends on the order: in r²SCAN and on the same k-points, another state, with opposed spins and no net moment, has a gap that is 0.06 eV wider.", "Without a U, the gap in r²SCAN of a compound with moments on an open d shell can be several times too narrow."]}, "run_times": {"this_property": ["HSE06 single point (16 atoms, 40 k-points, spin-polarised): 43 s on 16 vCPUs (AMD EPYC).", "HSE06 DFPT permittivity and Born charges with their ground state (16 atoms, 40 k-points, further k-points of its own for the field's response, spin-polarised): 9.6 min on 32 vCPUs (Intel Xeon).", "Together these used 5.3 vCPU-hours."]}}